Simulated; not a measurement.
{"formula": "Nb5Ga4", "space_group": "P6_3/mcm", "property": "Raman spectrum", "method": {"name": "harmonic modes at Γ, from force constants by perturbation theory in r²SCAN", "program": "The DFT code, with our own scripts for the modes and their symmetries", "known_error": "In our tests on 8 metals, half of 23 measured Raman lines were met within 2.1%, but three were 13 to 15% off."}, "notes": ["The lines' areas aren't calculated.", "The k-points can move a metal's low modes far: in our tests a denser mesh raised one by half in one metal, and made a large imaginary one real in another."], "caution": "Some of these results are doubtful; see the notes after them.", "structure": {"cell": {"a": 7.956, "c": 5.441}, "sites": [["Nb", "4d", "1/3", "2/3", 0], ["Nb", "6g", 0.2794, 0, 0.25], ["Ga", "2b", 0, 0, 0], ["Ga", "6g", 0.6153, 0, 0.25]], "relaxed_in": "r²SCAN", "starting_structure": "a measured one from the Crystallography Open Database"}, "values": {"lines_allowed_by_symmetry": 10, "strongest_line_cm-1": null, "strongest_line_percent_of_area": null, "strongest_line_efficiency_1e-9_per_cm_per_sr": null, "total_efficiency_1e-9_per_cm_per_sr": null, "lines": [{"frequency_cm-1": 90, "symmetry": "E1g", "kinetic_energy_and_motion": "Ga 53%, Nb 47%"}, {"frequency_cm-1": 110, "symmetry": "E2g", "kinetic_energy_and_motion": "Nb 64%, Ga 36%"}, {"frequency_cm-1": 155, "symmetry": "E2g", "kinetic_energy_and_motion": "Nb 74%, Ga 26%"}, {"frequency_cm-1": 162, "symmetry": "A1g", "kinetic_energy_and_motion": "Ga 55%, Nb 45%"}, {"frequency_cm-1": 180, "symmetry": "E1g", "kinetic_energy_and_motion": "Nb 97%"}, {"frequency_cm-1": 191, "symmetry": "E2g", "kinetic_energy_and_motion": "Nb 87%"}, {"frequency_cm-1": 221, "symmetry": "E2g", "kinetic_energy_and_motion": "Ga 75%, Nb 25%"}, {"frequency_cm-1": 224, "symmetry": "E1g", "kinetic_energy_and_motion": "Nb 57%, Ga 43%"}, {"frequency_cm-1": 251, "symmetry": "E2g", "kinetic_energy_and_motion": "Nb 50%, Ga 50%"}, {"frequency_cm-1": 256, "symmetry": "A1g", "kinetic_energy_and_motion": "Nb 55%, Ga 45%"}], "optical_modes_by_where_symmetry_allows_them": {"Raman": "2A1g + 3E1g + 5E2g", "infrared": "3A2u + 5E1u", "neither Raman nor infrared": "3A2g + B1g + 4B1u + 2B2g + 2B2u + 4E2u"}}, "ground_state": {"method": "r²SCAN", "program": "dft", "energy_above_hull_meV_per_atom": 16, "magnetic_order": "none"}, "notes_on_the_results": {"notes": ["In r²SCAN the crystal has no gap, so any laser would be in resonance.", "A separate calculation of its harmonic spectrum, by frozen waves, found no imaginary mode at its own wavevectors."]}, "run_times": {"this_property": ["r²SCAN DFPT Γ-point phonons with their ground state (18 atoms, 441 k-points): 42 min on 16 vCPUs (AMD EPYC)."]}}